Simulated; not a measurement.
{"formula": "Ga3Se4", "space_group": "P-43m", "property": "electric field gradients and quadrupole couplings", "method": {"name": "r²SCAN+rVV10", "program": "dft", "known_error": "In our tests on 74 crystals, 83 quadrupole couplings of various elements lay typically 10% from the measured ones, and within 25% four times in five, though small ones can be far off."}, "notes": ["The gradients are for atoms at rest. Vzz is the tensor's principal value of largest size. A coupling is the size of eQVzz/h, for the isotope's tabulated quadrupole moment Q (Stone, IAEA, INDC(NDS)-0833, 2021)."], "caution": "Some of these results are doubtful; see the notes after them.", "values": {"sites": {"Ga": {"Vzz_1e21_V_per_m2": 0.16, "asymmetry": 0.0, "Vzz_axis": "along ⟨100⟩", "isotope": "69Ga", "quadrupole_coupling_size_MHz": 0.671, "highest_NQR_line_MHz": 0.336}, "Se": {"Vzz_1e21_V_per_m2": -22.1, "asymmetry": 0.0}}}, "structure": {"cell": {"a": 5.613}, "sites": [["Ga", "3c", 0, 0.5, 0.5], ["Se", "4e", 0.2374, 0.2374, 0.2374]], "relaxed_in": "r²SCAN+rVV10", "starting_structure": "a calculated one from the Alexandria database"}, "ground_state": {"method": "r²SCAN+rVV10", "program": "dft", "energy_above_hull_meV_per_atom": 141, "magnetic_order": "none"}, "notes_on_the_results": {"notes": ["At Ga, a coarser mesh of k-points changes the gradient by 10%.", "Among the atoms of Ga, Vzz lies along 3 different directions.", "By Löwdin's projections, Ga's p orbital along the axis of Vzz holds 0.55 electrons, and the two across it 0.56 each on average. These counts move charge from anions to cations, so they compare only between sites with like neighbours, and to about 0.03 electron. In our tests an imbalance of under 0.2 electron followed the gradient poorly.", "At Se, a coarser mesh of k-points may change the gradient by up to a quarter, or by 0.04 × 10²¹ V/m² where it is small."]}, "run_times": {"this_property": ["r²SCAN+rVV10 single point with electric field gradients (7 atoms, 2,916 k-points): 11 s on 16 vCPUs (AMD EPYC).", "r²SCAN+rVV10 single point with electric field gradients (7 atoms, 1,024 k-points): 19 s on 4 vCPUs (AMD EPYC).", "r²SCAN+rVV10 single point (7 atoms, 500 k-points): 19 s on 4 vCPUs (AMD EPYC).", "Together these used 5.5 vCPU-minutes."]}}